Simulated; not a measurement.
{"formula": "Ba2GeS4", "space_group": "Pnma", "property": "point defect", "of": {"defect": "Fe on Ge's site"}, "method": {"name": "HSE06 supercell at one k-point, with the atoms held where r²SCAN+rVV10 left them after a search in PBEsol, and corrected for its size", "program": "VASP 6.6.1, with our DFT code for the band gap and the permittivities, and pydefect 0.10.1 for the correction", "known_error": "Twelve levels of V to Ni in five semiconductors, none an oxide or halide, lay 0.2 eV too near the valence band on average and up to 0.75."}, "notes": ["Charges from +2 to −4 were calculated, in a supercell of 56 atoms whose images lie 11.3 Å apart. There, at one mean-value k-point, away from Γ, VASP relaxed 40 defect structures with PBEsol, and then, with r²SCAN+rVV10, the best at each charge that the defect held. A relaxation stops, often at its first step in the second functional, once it is predicted to gain under 4 meV more in the first or 8 meV in the second, and that gain is counted. One that runs out of steps may have up to 50 meV left. The size correction (after Kumagai and Oba) uses a static permittivity of 13 to 21 by axis.", "Where Fe has a partly filled d or f shell, its levels are less sure, since its structures and spins come from semilocal functionals, and a hybrid too can misplace such a shell.", "Only the nearest neighbours are listed, so longer bonds may be left out.", "The remaining notes are on the crystal's structure and ground state.", "A real form can lie above another if it is made at high pressure or temperature. DFT can also misrank two forms, as r²SCAN puts rutile above anatase, and hcp Co above bcc.", "The gap in r²SCAN+rVV10 is typically 20 to 30% too narrow, by our tests."], "caution": "Some of these results are doubtful; see the notes after them.", "values": {"host_band_gap_eV": 3.37, "stable_charges": [1, 0, -1, -2], "transition_levels": [{"charges": "+1/0", "above_valence_band_eV": 0.29, "below_conduction_band_eV": 3.08}, {"charges": "0/-1", "above_valence_band_eV": 0.84, "below_conduction_band_eV": 2.52}, {"charges": "-1/-2", "above_valence_band_eV": 2.52, "below_conduction_band_eV": 0.84}]}, "structure": {"cell": {"a": 8.963, "b": 6.831, "c": 12.279}, "sites": [["Ba", "4c", 0.0186, 0.25, 0.1704], ["Ba", "4c", 0.3738, 0.25, 0.9179], ["Ge", "4c", 0.2725, 0.25, 0.5754], ["S", "4c", 0.0161, 0.25, 0.9048], ["S", "4c", 0.1877, 0.25, 0.4062], ["S", "8d", 0.1743, 0.5131, 0.6471]], "relaxed_in": "r²SCAN+rVV10", "starting_structure": "a measured one from the Crystallography Open Database"}, "ground_state": {"method": "r²SCAN+rVV10", "program": "our DFT code", "energy_above_hull_meV_per_atom": 15, "magnetic_order": "none"}, "notes_on_the_results": {"notes": ["The perfect crystal gains by a distortion that a defect or a carrier set off in another calculation, so it is probably unstable at 0 K, and these numbers are for the undistorted form.", "VASP then ran HSE06 on seven of the defect's structures and on the perfect cell, with the atoms held. Those are the states that were stable in r²SCAN or might become so, with any other spin that lay lowest in PBEsol but that neither of the two could hold, and the hybrid hasn't tested any other charge. The valence-band top is the perfect cell's highest level, moved by r²SCAN's step from its k-point to the true top, and the gap of 3.4 eV is HSE06's by our DFT code.", "As the Fermi level rises through the gap, the defect's charge goes from +1 to 0, then −1, then −2. (+1/0) lies 0.29 eV above the valence-band top and 3.08 eV below the conduction-band bottom. (0/−1) lies 0.84 eV above the valence-band top and 2.52 eV below the conduction-band bottom. (−1/−2) lies 2.52 eV above the valence-band top and 0.84 eV below the conduction-band bottom.", "Counting from the valence-band top, the study from r²SCAN+rVV10's energies, in the same gap, has (+2/+1) at 0.24 eV; (+1/0) at 0.70 eV; (0/−1) at 1.19 eV; (−1/−2) at 2.82 eV.", "At a charge of −2, with four unpaired electrons and 94% of the atoms' spin on one Fe, it has 4 S at 2.26 to 2.33 Å, where Ge had 4 S at 2.19 to 2.21 Å. At a charge of −1, with five unpaired electrons and 85% of the atoms' spin on one Fe, it has 4 S at 2.22 to 2.27 Å, where Ge had 4 S at 2.19 to 2.21 Å. At a charge of 0, with four unpaired electrons and 87% of the atoms' spin on one Fe, it has 4 S at 2.15 to 2.22 Å, where Ge had 4 S at 2.19 to 2.21 Å. At a charge of +1, with three unpaired electrons and 86% of the atoms' spin on one Fe, it has 4 S at 2.10 to 2.14 Å, where Ge had 4 S at 2.19 to 2.21 Å.", "In HSE06 some of the charge is in a band at a charge of −3, so that state is left out.", "In the study in r²SCAN, the last electron at a charge of −2 is bound hardly more deeply, if at all, than one that traps itself in the perfect crystal, which gains 0.47 eV with its self-interaction avoided. So it may belong or pass to the host, and that charge may not be stable. HSE06 often makes so wide a gap too narrow, by a few tenths of an eV or, in the widest, by over 2 eV, so levels may lie further from one edge or both than is given, and one just inside the true gap may be missed.", "The remaining notes are on the crystal's structure and ground state.", "The crystal lies 15 meV per atom above another structure of this formula, one built by analogy with a form of Sr₂GeS₄, in space group P2_1/m."]}, "run_times": {"this_property": ["Our DFT code, r²SCAN single point (28 atoms, 18 k-points): 24 s on 4 vCPUs (AMD EPYC).", "Our DFT code, r²SCAN single point (28 atoms, 48 k-points): 8 s on 16 vCPUs (AMD EPYC).", "Our DFT code, r²SCAN single point with band energies, 2 runs (28 atoms, 18 k-points): 13 s (bands at 19 k-points) and 22 s (bands at 44 k-points) on 16 vCPUs (AMD EPYC).", "Our DFT code, HSE06 single point with band energies (28 atoms, 18 k-points, bands at 1 k-point): 3.6 min on 32 vCPUs (AMD EPYC).", "Our DFT code, r²SCAN single point with band energies (28 atoms, 32 k-points, bands at 4 k-points): 14 s on 16 vCPUs (AMD EPYC).", "Our DFT code, r²SCAN DFPT Γ-point phonons, permittivity and Born charges with their ground state (28 atoms, 24 k-points, further k-points of its own for the field's response): 3.8 min on 16 vCPUs (AMD EPYC).", "pydefect, finite-size charge corrections, 47 runs: 2 to 3 s each on 4 vCPUs (AMD EPYC), summing to 1.9 min.", "Its runs, timed or not, include those on the perfect crystal, and the semilocal search for the defect's structures."]}}